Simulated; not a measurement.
{"formula": "CaSi2O5", "space_group": "P-1", "property": "effective masses", "method": {"name": "r²SCAN without spin–orbit coupling or phonons, as the bare bands' conductivity masses, averaged over each edge's carriers at 300 K", "program": "The DFT code and BoltzTraP2 26.3.1"}, "notes": ["A carrier's mass is the harmonic mean over directions.", "The distance to the next band is the least at one k-point, among the states within 0.1 eV of the edge.", "Coordinates of k are in the reciprocal axes of the conventional cell.", "The remaining notes are on the crystal's structure and ground state.", "The measured crystal that matches it was made under high pressure, and may be only metastable at normal pressure.", "The gap in r²SCAN is typically 20 to 30% too narrow, by our tests."], "caution": "Some of these results are doubtful; see the notes after them.", "values": {"electron_mass_mₑ": 0.48, "electron_masses_by_direction_mₑ": {"at 34° from the normal to the bc plane": 0.43, "at 27° from b": 0.5, "at 27° from the normal to the ab plane": 0.51}, "electron_density_of_states_mass_mₑ": 0.47, "effective_density_of_conduction_states_at_300_K_per_cm3": 8.1e+18, "conduction_bottom_at": "Γ", "distance_to_the_next_conduction_band_eV": 1.4, "hole_mass_mₑ": 4.0, "hole_masses_by_direction_mₑ": {"at 33° from b": 2.1, "at 34° from the normal to the bc plane": 4.3, "at 4° from the normal to the ab plane": 28}, "hole_density_of_states_mass_mₑ": 4.7, "effective_density_of_valence_states_at_300_K_per_cm3": 2.5e+20, "valence_top_at": "zone-boundary point k = (0.5, 0, 0.5)", "distance_to_the_next_valence_band_eV": 0.15}, "structure": {"cell": {"a": 6.52, "b": 7.243, "c": 7.55, "alpha": 69.52, "beta": 81.63, "gamma": 84.79}, "sites": [["Ca", "2i", 0.113, 0.5291, 0.2135], ["Ca", "2i", 0.3181, 0.9587, 0.3202], ["Si", "1a", 0, 0, 0], ["Si", "1h", 0.5, 0.5, 0.5], ["Si", "2i", 0.158, 0.1841, 0.5785], ["Si", "2i", 0.3, 0.7468, 0.778], ["Si", "2i", 0.3739, 0.3016, 0.93], ["O", "2i", 0.0251, 0.8478, 0.2418], ["O", "2i", 0.0696, 0.199, 0.3869], ["O", "2i", 0.1204, 0.8054, 0.9339], ["O", "2i", 0.2167, 0.4961, 0.9002], ["O", "2i", 0.2496, 0.3998, 0.5386], ["O", "2i", 0.2536, 0.1003, 0.9853], ["O", "2i", 0.3263, 0.9984, 0.6338], ["O", "2i", 0.3846, 0.6893, 0.5809], ["O", "2i", 0.4499, 0.6573, 0.2553], ["O", "2i", 0.4778, 0.2761, 0.1231]], "relaxed_in": "r²SCAN", "starting_structure": "a measured one from the Crystallography Open Database"}, "ground_state": {"method": "r²SCAN", "program": "dft", "energy_above_hull_meV_per_atom": 62, "magnetic_order": "none"}, "notes_on_the_results": {"on_the_method": {"known_error": "We have no test on bands as narrow as its holes', whose masses depend strongly on the functional, and whose real carriers often hop as small polarons, while in our tests the electrons' masses of 12 semiconductors were 8% off HSE06's."}}, "run_times": {"this_property": ["r²SCAN single point with band energies, 5 runs (32 atoms, 36 k-points): from 17 s (bands at 91 k-points) to 70 s (bands at 320 k-points) on 16 vCPUs, summing to 3.6 min.", "BoltzTraP2, band interpolation and Boltzmann transport (32 atoms, 6 bands, 583 irreducible k-points): 14 s on 4 vCPUs (Intel Xeon).", "Together these used 59 vCPU-minutes."]}}